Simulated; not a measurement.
{"formula": "CsPdCl3", "space_group": "Pm-3m", "property": "refractive index and optical absorption", "method": {"name": "r²SCAN+rVV10 by independent particles, moved to HSE06's gap, without excitons, local fields, phonons or spin–orbit coupling", "program": "dft", "known_error": "We have no test on magnets, and in our tests on 54 other crystals with direct gaps over 1.2 eV, it missed the refractive index measured below the gap by 3% on average."}, "notes": ["The onsets share the error of HSE06's gap. In our one test on a magnet of a 4d or 5d metal HSE06's gap was about 2 eV wider than the measured one, and in 44 magnetic insulators of 3d metals it missed by 0.7 eV on average.", "The remaining notes are on the crystal's structure and ground state.", "Without a U, the gap in r²SCAN+rVV10 of a compound with moments on an open d shell can be several times too narrow.", "r²SCAN+rVV10 can choose the wrong magnetic order, or give one to a crystal that really has none."], "caution": "Some of these results are doubtful; see the notes after them.", "structure": {"cell": {"a": 4.995}, "sites": [["Cs", "1a", 0, 0, 0], ["Pd", "1b", 0.5, 0.5, 0.5], ["Cl", "3c", 0, 0.5, 0.5]], "relaxed_in": "r²SCAN+rVV10", "starting_structure": "a calculated one from the Open Quantum Materials Database"}, "values": {"refractive_index_at_long_wavelengths": 2.99, "electronic_permittivity": 8.95, "refractive_index_at_589_nm": 6.99, "abbe_number": null, "onset_of_direct_absorption_at_1_per_μm_eV": 2.17, "onset_above_band_gap_eV": 0.78, "onset_of_direct_absorption_at_10_per_μm_eV": 2.17, "direct_absorption_at_589_nm_per_μm": 0, "efficiency_of_an_ideal_solar_cell_0.5_μm_thick_by_direct_absorption_percent": 11.0}, "ground_state": {"method": "r²SCAN+rVV10", "program": "dft", "energy_above_hull_meV_per_atom": 0, "magnetic_order": "antiferromagnetic"}, "notes_on_the_results": {"notes": ["Every transition is moved up by 1.17 eV, which makes the least direct gap 2.17 eV, as in HSE06. The band gap in HSE06 is 1.39 eV, and without phonons nothing is absorbed between the two.", "The transition across r²SCAN+rVV10's least direct gap is allowed: its Kane energy 2|p|²/m is 3.56 eV, as a mean over polarisations. Several states lie at each end, and the Kane energy is summed over those at one end.", "Up to 9 eV, the mean ε₂, smoothed by 0.1 eV, has peaks of 39 at 2.2 eV, 1.0 at 5.5 eV and 1.3 at 6.8 eV.", "The index doesn't rise from 656 nm to 486, where it is 4.47 and 2.54, so it has no Abbe number.", "Sunlight (AM1.5G) offers 33.4 mA/cm² above the band gap of 1.39 eV, of which a film 500 nm thick on a mirror, with no reflection at its front, absorbs 11.2 by direct transitions. With only the radiative loss of a perfect absorber with that gap, a film's efficiency would be 11.0%. With so indirect a gap a real film also absorbs with a phonon's help, as silicon does, and could be far more efficient. That is as uncertain as the absorption near the edge.", "The shift exceeds the gap that it corrects, so the strength of the absorption near the edge is uncertain. Where that absorption is strong, the index is uncertain too, even at long wavelengths. In a magnet one shift for all transitions is crude, and those within an ion's own shell, which colour many such crystals, are missing.", "The remaining notes are on the crystal's structure and ground state.", "Learned potentials relaxed some other structures of this formula and put them higher, and DFT didn't calculate them, so one may still be lower."]}, "run_times": {"this_property": ["HSE06 single point with band energies (10 atoms, 3×3×3 k-mesh, bands at 2 k-points, spin-polarised): 18 s on 16 vCPUs (Intel Xeon).", "r²SCAN+rVV10 single point with independent-particle optics (10 atoms, 6×6×6 k-mesh, 104 bands, k·p interpolation between the k-points, spin-polarised): 73 s on 4 vCPUs (Intel Xeon).", "r²SCAN+rVV10 single point with independent-particle optics (10 atoms, 6×6×6 k-mesh, 1 k-point for the optics, 26 empty bands, spin-polarised): 51 s on 4 vCPUs (Intel Xeon).", "Together these used 13 vCPU-minutes."]}}